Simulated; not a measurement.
{"title": "Selective deposition: binding and first reactions of MoCl₅ [molybdenum pentachloride] on bare RuO₂(110)", "notation": "A star marks what is bound to the surface.", "series": [{"series": "Selective deposition: MoCl₅ [molybdenum pentachloride] on each surface", "what_changes": "the surface"}, {"series": "Selective deposition: each precursor on bare RuO₂(110)", "what_changes": "the precursor"}], "method": {"slab": "The slab was cut from the bulk crystal, with 3 trilayers. The lowest is held at the bulk's places. For this record DFT relaxed all but the 36 held atoms of the slab's 108 (Ru₃₆O₇₂), in a periodic cell of 11.25 by 11.25 Å at 112° (1.18 nm²) that is 27.5 Å high.", "dft": "Plane-wave PAW DFT, with a cutoff of 540 eV (around which the plane waves fade out), a 3×3 mesh of k-points centred on Γ, Gaussian smearing of 0.2 eV and a dipole correction. Each gas is one molecule in a box, at the same cutoff. Structures were converged on r²SCAN+rVV10's own forces, to 0.03 eV/Å unless a doubt says otherwise, by our optimiser, in which a learned potential only chooses the next point. Each energy is then a single point with a search for lower electronic states, magnetic ones included. That search keeps the slab's magnetic order.", "search_for_poses": "Poses of the whole molecule were proposed by the learned potential PET-MAD-S 1.6.0, the learned potential PET-OMat-S 1.0.0 and another learned potential, from 288 starts and by brief heating. DFT relaxed 7 of the lowest. The bound state is the lowest that stayed whole, of those and of the reactions' own starts, and a lower one may exist.", "search_for_reactions": "The sorts of reaction were chosen by rule, from the molecule's groups and the face's sites. Each was searched with the potential PET-MAD (PET-MAD-S 1.6, learned from r²SCAN without spin), with D3(BJ) added, from many docked starts at a few sites of each kind and from the lowest poses, by climbing from half-made bonds and by driving them. DFT followed the likeliest paths of the likeliest sorts, going by their tops and by how firmly their products are held. A product is its own path's, and a lower one may lie at another site. A saddle has a negative curvature in DFT, and was followed down on both sides. No barrier was searched for between the gas, the bound state and a path's own start. A lower path, or another reaction altogether, may exist.", "warnings": "The optimiser's points go through the program's interface for dynamics, which can warn of a trajectory's energy whenever the search jumps to an unrelated structure. A real change of electronic state at a given structure shows against its single point, and is then listed as a doubt.", "states": "All of these are r²SCAN+rVV10's, unless a key names another method. An atom's number is its place in the cell, and a bonded neighbour is any atom within about 1.3 times the sum of the covalent radii, which at a saddle can be a mere contact. Energies count from the surface before the step, with any arriving gas far away. An imaginary wavenumber is from DFT's curvature along a direction that the optimiser's model gave, so its size is a lower limit. Atoms' moments are Hirshfeld's. Where a molecule has no bound empty level, its LUMO is a state of its box. A d band's centre is taken from 10 eV below the Fermi level to 5 eV above. The dipole is the whole cell's, and is positive where its positive end is on top. Lists of vibrations hold the other atoms still, and so can give a smaller imaginary one. Positions are those of the molecule and the atoms that hold it, with the vacuum along +z."}, "known_errors": ["This method's transition states missed our check against measurements: r²SCAN+rVV10 put 18 of 19, mostly of small molecules on silicon and metals, lower against the gas than experiments do, and was off by 0.38 eV on average (76% of their mean size, or 3.7 decades in a rate at 250 °C), and rev-vdW-DF2 by 0.30 eV (59%). A second check judged r²SCAN+rVV10's mean errors by pass marks that we fixed beforehand. Its measurements are mostly of small molecules, and its desorptions mostly of weakly bound ones, near 200 K. The 55 free-energy barriers to desorption from metals were 22% off, mostly too high, which passes, but is no better than guessing one value for all (rev-vdW-DF2 was 30% off, mostly too low, and misses). Without Au and Ag r²SCAN+rVV10's error is 32%, which would miss. The 31 on bare oxides and graphite were 18% off, which passes (rev-vdW-DF2 was 29% off, and misses). The 20 prefactors of desorption were 1.5 decades off, mostly too high, which only just passes, but is no better than guessing one value for all. The 16 free-energy barriers to a first reaction on metals were 26% off, mostly too low, which misses (rev-vdW-DF2 was 26% off, mostly too low, and misses). The 14 free-energy barriers to a layer's decomposition on metals were 51% off, mostly too high, which misses, and is no better than guessing one value for all (rev-vdW-DF2 was 50% off, and misses). The worst was four times too high, in a perfect layer that left its fragments no free site, and 3 more layers gave no value. The 10 chances that a precursor reacts at a collision were 4.2 decades off, too high in 8, which misses, and is no better than guessing one value for all (rev-vdW-DF2 was 4.0 decades off, too high in 8, and misses). About half of those references are our estimates from the dose that saturates a face, whereas the calculation is for its best site. The 12 chances that H₂ or CH₄ reacts at a collision with a metal were 1.6 decades off, too high in 12, which passes (rev-vdW-DF2 was 1.0 decades off, too high in 10, and passes). The 43 full layers' densities were 27% off, which misses. On metals the outcome was right for 42 of 43 molecules that react on heating, and 18 of 27 that leave whole, which misses. Another 5 of its slowest cases hadn't ended. No rate was checked for a precursor of Mo, Ru or Hf, on a native oxide, or for any precursor on a layer.", "In r²SCAN+rVV10, 39 bound states moved by 0.02 eV on average (1% of the binding), and by 0.2 eV at most. The tops of 34 fastest reactions moved by 0.11 eV (11% of the barrier): four were lower by 0.1 to 0.5 eV, and three were higher, the worst by 0.8 and 1.2 eV. Once a slower reaction's top fell by 0.5 eV, which made it the fastest. Both searches share their potentials and their rules for sites, so they can miss the same path.", "Outside the rates, energies are electronic ones, extrapolated to no smearing, with no zero-point, thermal or entropy terms and no spin–orbit coupling. They hold for this slab and coverage, and the slab's size wasn't varied for this case.", "The face is one ideal slab, without steps, defects or impurities other than any that its description names, and it carries one such molecule in each cell.", "These are calculated steps on ideal slabs, and no forecast of whether or where a film grows, even where the methods agree. A rule that we built on such steps called 22 of 50 published cases of selective deposition rightly (44%), where always saying “no selectivity” gets 25."], "binding": {"value": {"quantity": "adsorption energy, which is negative where it binds. With its sign turned it's the barrier to desorption, if none lies in the way of adsorption", "eV": {"r²SCAN+rVV10": -2.33, "optB88-vdW": -2.26, "rev-vdW-DF2": -2.08, "RPBE": -0.76}, "agreement": "The slab's 3 methods with dispersion agree on the sign, and span 0.25 eV, or 11% of r²SCAN+rVV10's value. RPBE, without dispersion, has the same sign as r²SCAN+rVV10."}, "relaxed_poses_above_the_lowest_in_r²SCAN+rVV10_eV": "0.00 (it reacted), 1.69 (it reacted), 1.70 (it reacted), 1.70 (it reacted), 3.03, 3.03, 3.03. These are the relaxations' own energies, before any search for a lower magnetic state.", "held_by": "2 bonds between its Cl and the face's Ru", "shortest_distances_Å": {"its Cl to the face's Ru": 2.4}, "its_most_stretched_bond": "Mo–Cl, by 9%", "states": {"the surface alone": {"bonded_neighbours_Å": {"Ru79": "O67 1.85, O93 1.97, O91 1.97, O101 1.97, O100 1.97", "Ru81": "O69 1.85, O100 1.97, O98 1.97, O96 1.97, O93 1.97"}, "bader_charges_e": {"Ru79": 1.73, "Ru81": 1.73}, "moments_muB": {"cell": 10.12, "Ru79": -0.88, "Ru81": -0.88}, "work_function_eV": 5.67, "d_band_centres_from_the_fermi_level_eV": {"Ru79": -1.42, "Ru81": -1.42}, "cell's_moment_by_method_muB": {"r²SCAN+rVV10": 10.1, "rev-vdW-DF2": 6.4, "optB88-vdW": 6.9, "RPBE": 7.6}, "dipole_e_Å": 0.07}, "the free molecule": {"bonded_neighbours_Å": {"Mo109": "Cl114 2.22, Cl113 2.24, Cl110 2.24, Cl112 2.31, Cl111 2.31", "Cl111": "Mo109 2.31", "Cl113": "Mo109 2.24"}, "bader_charges_e": {"Mo109": 2.08, "Cl111": -0.46, "Cl113": -0.39}, "moments_muB": {"molecule": 1.0, "Mo109": 0.79}, "homo_lumo_gap_eV": {"r²SCAN+rVV10": 0.49}}, "the bound molecule": {"bonded_neighbours_Å": {"Ru79": "O67 1.92, O100 1.97, O93 1.97, O101 1.99, O91 1.99, Cl111 2.40", "Ru81": "O69 1.90, O93 1.97, O100 1.97, O98 1.99, O96 1.99, Cl113 2.47", "Mo109": "Cl114 2.22, Cl110 2.23, Cl112 2.29, Cl113 2.33, Cl111 2.52", "Cl111": "Ru79 2.40, Mo109 2.52", "Cl113": "Mo109 2.33, Ru81 2.47"}, "bader_charges_e": {"Ru79": 1.77, "Ru81": 1.74, "Mo109": 1.91, "Cl111": -0.52, "Cl113": -0.47, "sum over the atoms from the gas": -0.37}, "moments_muB": {"cell": 11.86, "Ru79": -0.88, "Ru81": -0.79, "Mo109": 1.44, "Cl111": 0.02, "Cl113": 0.02}, "work_function_eV": 6.23, "dipole_e_Å": -0.29}}, "vibrations": {"method": "r²SCAN+rVV10, harmonic, with imaginary wavenumbers written as negative", "moving_atoms": "Cl5Mo", "zero_point_energy_less_the_reactants_eV": 0.02, "wavenumbers_per_cm": [437, 416, 377, 338, 286, 216, 204, 150, 147, 135, 117, 101, 79, 76, 67, 40, 31, 18]}, "positions_Å": "O67 7.89 6.10 11.60; O69 5.31 7.84 11.59; Ru79 7.88 6.10 13.52; Ru81 5.32 7.84 13.49; O91 9.87 6.22 13.57; O93 7.28 7.98 13.57; O96 4.69 9.73 13.56; O98 3.34 7.72 13.57; O100 5.92 5.96 13.58; O101 8.51 4.21 13.57; Mo109 6.13 6.61 17.52; Cl110 7.78 7.34 18.82; Cl111 7.99 6.06 15.91; Cl112 4.48 7.24 18.97; Cl113 5.16 8.02 15.94; Cl114 5.68 4.44 17.67"}, "notes_on_the_binding": ["In optB88-vdW the atoms' moments differ much from r²SCAN+rVV10's in the surface alone and the bound molecule.", "In rev-vdW-DF2 the atoms' moments differ much from r²SCAN+rVV10's in the surface alone and the bound molecule.", "In RPBE the atoms' moments differ much from r²SCAN+rVV10's in the surface alone and the bound molecule."], "reactions": [{"sort": "a reaction in which its Mo–Cl bond parts", "equation": "MoCl₅ → MoCl₃* + Cl* + Cl*", "reacting_bonds": {"where_the_path's_search_began": "as in a pose that reacted while it was relaxed", "bonds_to_break": ["Mo109–Cl113"], "pairs_that_the_search_drew_together": ["Cl113–Ru81", "Mo109–O107"], "bonds_free_to_break_or_stay": ["Mo109–Cl112"]}, "outcome": "Two saddles were found on the path.", "doubts": ["Some of these results are doubtful; see the notes after them."], "values": [{"quantity": "barrier, from the bound molecule to the highest saddle", "eV": {"r²SCAN+rVV10": 0.1, "optB88-vdW": 0.07, "rev-vdW-DF2": 0.09, "RPBE": 0.32}, "agreement": "The slab's 3 methods with dispersion span 0.03 eV, or 30% of r²SCAN+rVV10's value."}, {"quantity": "energy of the highest saddle, from the reactants apart", "eV": {"r²SCAN+rVV10": -2.23, "optB88-vdW": -2.19, "rev-vdW-DF2": -1.98, "RPBE": -0.44}, "agreement": "The slab's 3 methods with dispersion agree on the sign, and span 0.25 eV, or 11% of r²SCAN+rVV10's value. RPBE, without dispersion, has the same sign as r²SCAN+rVV10."}, {"quantity": "largest rise to a saddle on the path itself, between the two states that give it in r²SCAN+rVV10", "definition": "The energy of saddle 2 less that of intermediate 1. It's the path's largest rise from a minimum to a later saddle.", "eV": {"r²SCAN+rVV10": 0.45, "optB88-vdW": 0.48, "rev-vdW-DF2": 0.45, "RPBE": 0.47}, "agreement": "The slab's 3 methods with dispersion span 0.03 eV, or 7% of r²SCAN+rVV10's value."}, {"quantity": "reaction energy with all the products on the surface, from the reactants apart", "eV": {"r²SCAN+rVV10": -5.37, "optB88-vdW": -5.32, "rev-vdW-DF2": -5.2, "RPBE": -2.59}, "agreement": "The slab's 3 methods with dispersion agree on the sign, and span 0.17 eV, or 3% of r²SCAN+rVV10's value. RPBE, without dispersion, has the same sign as r²SCAN+rVV10."}], "notes": ["In optB88-vdW the atoms' moments differ much from r²SCAN+rVV10's in the surface before the step, the path's start, saddle 1, intermediate 1, saddle 2 and the path's end.", "In rev-vdW-DF2 the atoms' moments differ much from r²SCAN+rVV10's in the surface before the step, the path's start, saddle 1, intermediate 1, saddle 2 and the path's end.", "In RPBE the atoms' moments differ much from r²SCAN+rVV10's in the surface before the step, the path's start, saddle 1, intermediate 1, saddle 2 and the path's end."], "states": [{"state": "the path's start", "is": "a minimum", "energy_eV": -2.34, "lengths_Å": {"Mo109–Cl113": 2.33, "Cl113–Ru81": 2.46, "Mo109–O107": 4.17, "Mo109–Cl112": 2.52}, "bonded_neighbours_Å": {"Ru81": "O69 1.90, O93 1.97, O100 1.97, O98 1.99, O96 1.99, Cl113 2.46", "O107": "Ru89 1.90, Ru88 1.91", "Mo109": "Cl110 2.22, Cl114 2.23, Cl111 2.29, Cl113 2.33, Cl112 2.52", "Cl112": "Ru79 2.40, Mo109 2.52", "Cl113": "Mo109 2.33, Ru81 2.46"}, "bader_charges_e": {"Ru81": 1.74, "O107": -0.8, "Mo109": 1.91, "Cl112": -0.52, "Cl113": -0.47, "sum over the atoms from the gas": -0.37}, "moments_muB": {"cell": 11.86, "Ru81": -0.79, "O107": 0.42, "Mo109": 1.44, "Cl112": 0.02, "Cl113": 0.02}, "work_function_eV": 6.24, "dipole_e_Å": -0.29, "other_bonds_since_the_reactants": "Ru79–Cl112 formed"}, {"state": "saddle 1", "is": "a saddle", "energy_eV": -2.23, "lengths_Å": {"Mo109–Cl113": 2.37, "Cl113–Ru81": 2.43, "Mo109–O107": 3.64, "Mo109–Cl112": 2.61}, "imaginary_wavenumber_per_cm": 32, "bonded_neighbours_Å": {"Ru81": "O69 1.89, O93 1.97, O100 1.98, O98 1.98, O96 1.98, Cl113 2.43", "O107": "Ru89 1.89, Ru88 1.91", "Mo109": "Cl114 2.22, Cl110 2.23, Cl111 2.27, Cl113 2.37, Cl112 2.61", "Cl112": "Ru79 2.42, Mo109 2.61", "Cl113": "Mo109 2.37, Ru81 2.43"}, "bader_charges_e": {"Ru81": 1.75, "O107": -0.8, "Mo109": 1.92, "Cl112": -0.52, "Cl113": -0.48, "sum over the atoms from the gas": -0.32}, "moments_muB": {"cell": 11.71, "Ru81": -0.8, "O107": 0.42, "Mo109": 1.45, "Cl112": 0.0, "Cl113": 0.01}, "work_function_eV": 6.19, "dipole_e_Å": -0.26, "other_bonds_since_the_reactants": "Ru79–Cl112 formed"}, {"state": "intermediate 1", "is": "a minimum", "energy_eV": -3.68, "lengths_Å": {"Mo109–Cl113": 2.45, "Cl113–Ru81": 2.72, "Mo109–O107": 3.68, "Mo109–Cl112": 4.56}, "bonded_neighbours_Å": {"Ru81": "O69 1.90, O93 1.98, O100 1.98, O96 1.98, O98 1.98, Cl113 2.72", "O107": "Ru89 1.86, Ru88 1.96", "Mo109": "O106 1.78, Cl114 2.22, Cl111 2.22, Cl113 2.45, Cl110 2.56", "Cl112": "Ru79 2.27", "Cl113": "Mo109 2.45, Ru81 2.72"}, "bader_charges_e": {"Ru81": 1.75, "O107": -0.8, "Mo109": 2.1, "Cl112": -0.42, "Cl113": -0.52, "sum over the atoms from the gas": -0.18}, "moments_muB": {"cell": 10.13, "Ru81": -0.88, "O107": 0.39, "Mo109": 1.0, "Cl112": -0.16, "Cl113": 0.05}, "work_function_eV": 6.05, "dipole_e_Å": -0.17, "other_bonds_since_the_reactants": "Ru79–Cl112, Ru82–Cl110 and O106–Mo109 formed"}, {"state": "saddle 2", "is": "a saddle", "energy_eV": -3.22, "lengths_Å": {"Mo109–Cl113": 2.66, "Cl113–Ru81": 2.43, "Mo109–O107": 2.89, "Mo109–Cl112": 4.04}, "imaginary_wavenumber_per_cm": 65, "bonded_neighbours_Å": {"Ru81": "O69 1.93, O93 1.97, O96 1.98, O100 1.98, O98 1.99, Cl113 2.43", "O107": "Ru89 1.88, Ru88 1.97", "Mo109": "O106 1.82, Cl111 2.23, Cl114 2.25, Cl110 2.30, Cl113 2.66", "Cl112": "Ru79 2.27", "Cl113": "Ru81 2.43, Mo109 2.66"}, "bader_charges_e": {"Ru81": 1.78, "O107": -0.86, "Mo109": 2.14, "Cl112": -0.41, "Cl113": -0.51, "sum over the atoms from the gas": -0.06}, "moments_muB": {"cell": 9.81, "Ru81": -0.96, "O107": 0.36, "Mo109": 0.86, "Cl112": -0.16, "Cl113": -0.02}, "work_function_eV": 6.2, "dipole_e_Å": -0.27, "other_bonds_since_the_reactants": "Ru79–Cl112 and O106–Mo109 formed"}, {"state": "the path's end", "is": "a minimum", "energy_eV": -5.37, "lengths_Å": {"Mo109–Cl113": 4.46, "Cl113–Ru81": 2.26, "Mo109–O107": 1.88, "Mo109–Cl112": 4.46}, "bonded_neighbours_Å": {"Ru81": "O100 1.96, O96 1.97, O69 1.97, O93 1.98, O98 2.01, Cl113 2.26", "O107": "Mo109 1.88, Ru89 2.08, Ru88 2.10", "Mo109": "O106 1.88, O107 1.88, O94 2.11, Cl114 2.24, Cl111 2.49, Cl110 2.49", "Cl112": "Ru79 2.26", "Cl113": "Ru81 2.26"}, "bader_charges_e": {"Ru81": 1.82, "O107": -0.94, "Mo109": 2.28, "Cl112": -0.39, "Cl113": -0.39, "sum over the atoms from the gas": 0.1}, "moments_muB": {"cell": 6.98, "Ru81": -1.13, "O107": 0.03, "Mo109": -0.25, "Cl112": -0.21, "Cl113": -0.21}, "work_function_eV": 6.37, "dipole_e_Å": -0.38, "other_bonds_since_the_reactants": "Ru79–Cl112, Ru82–Cl111, Ru83–Cl110, O94–Mo109 and O106–Mo109 formed"}], "vibrations_at_its_top": {"method": "r²SCAN+rVV10, harmonic, with imaginary wavenumbers written as negative", "moving_atoms": "Cl5Mo", "zero_point_energy_less_the_reactants_eV": 0.02, "wavenumbers_per_cm": [425, 407, 374, 324, 247, 221, 191, 154, 147, 135, 122, 104, 96, 81, 71, 44, 38, -24]}, "positions_Å": {"saddle 1": "O69 5.32 7.84 11.57; Ru79 7.86 6.09 13.54; Ru81 5.30 7.85 13.46; Ru88 4.83 4.36 13.62; Ru89 7.41 2.60 13.63; O93 7.27 7.97 13.58; O96 4.68 9.73 13.53; O98 3.32 7.72 13.53; O100 5.90 5.97 13.53; O107 6.12 3.47 14.71; Mo109 5.34 6.08 17.13; Cl110 5.22 3.85 17.33; Cl111 3.29 6.48 18.03; Cl112 7.66 5.92 15.95; Cl113 5.13 8.07 15.87; Cl114 6.51 6.75 18.89", "the path's end": "O69 5.32 7.85 11.62; Ru79 7.89 6.10 13.59; Ru81 5.31 7.85 13.59; Ru82 1.73 2.61 13.51; Ru83 4.36 0.83 13.51; Ru88 4.88 4.43 13.45; Ru89 7.42 2.56 13.59; O93 7.29 7.99 13.59; O94 3.75 2.77 13.65; O96 4.70 9.72 13.55; O98 3.32 7.68 13.55; O100 5.94 5.99 13.54; O106 3.48 5.08 14.88; O107 6.00 3.37 14.88; Mo109 4.25 3.51 15.56; Cl110 4.50 1.06 15.95; Cl111 1.88 2.83 15.95; Cl112 7.94 6.00 15.85; Cl113 5.20 7.85 15.85; Cl114 4.69 4.14 17.66"}, "notes_on_the_results": {"doubts": ["At saddle 1 none of the step's own bonds is clearly forming or breaking: each is either well beyond a bond's length or little changed by the unstable mode, in which Cl114 moves most. So it's either a very loose saddle or that of another motion on the way, such as a group's turning. Values that rest on it are this path's, and a better path may lie lower."]}}, {"sort": "scission of its Mo–Cl bond", "equation": "MoCl₅ → MoCl₄* + Cl*", "reacting_bonds": {"where_the_path's_search_began": "with the molecule's Mo brought to an O atom bonded to two Ru, and its Cl to a Ru atom bonded to five O", "bonds_to_break": ["Mo109–Cl111"], "pairs_that_the_search_drew_together": ["Mo109–O106", "Cl111–Ru82"]}, "outcome": "One saddle was found on the path.", "doubts": ["Some of these results are doubtful; see the notes after them."], "values": [{"quantity": "barrier, from the bound molecule to the highest saddle", "eV": {"r²SCAN+rVV10": 0.1, "optB88-vdW": 0.07, "rev-vdW-DF2": 0.09, "RPBE": 0.32}, "agreement": "The slab's 3 methods with dispersion span 0.03 eV, about a value near zero."}, {"quantity": "energy of the highest saddle, from the reactants apart", "eV": {"r²SCAN+rVV10": -2.23, "optB88-vdW": -2.19, "rev-vdW-DF2": -1.98, "RPBE": -0.45}, "agreement": "The slab's 3 methods with dispersion agree on the sign, and span 0.25 eV, or 11% of r²SCAN+rVV10's value. RPBE, without dispersion, has the same sign as r²SCAN+rVV10."}, {"quantity": "reaction energy with all the products on the surface, from the reactants apart", "eV": {"r²SCAN+rVV10": -3.68, "optB88-vdW": -3.68, "rev-vdW-DF2": -3.44, "RPBE": -1.54}, "agreement": "The slab's 3 methods with dispersion agree on the sign, and span 0.24 eV, or 7% of r²SCAN+rVV10's value. RPBE, without dispersion, has the same sign as r²SCAN+rVV10."}], "notes": ["In the potential, 5 of the 16 paths that were found reached the product with no saddle.", "In optB88-vdW the atoms' moments differ much from r²SCAN+rVV10's in the surface before the step, the path's start, the saddle and the path's end.", "In rev-vdW-DF2 the atoms' moments differ much from r²SCAN+rVV10's in the surface before the step, the path's start, the saddle and the path's end.", "In RPBE the atoms' moments differ much from r²SCAN+rVV10's in the surface before the step, the path's start, the saddle and the path's end."], "states": [{"state": "the saddle", "is": "a saddle", "energy_eV": -2.23, "lengths_Å": {"Mo109–Cl111": 2.61, "Mo109–O106": 3.64, "Cl111–Ru82": 2.42}, "imaginary_wavenumber_per_cm": 31, "bonded_neighbours_Å": {"Ru82": "O70 1.93, O94 1.97, O99 1.97, O92 1.99, O102 1.99, Cl111 2.42", "O106": "Ru86 1.89, Ru88 1.91", "Mo109": "Cl114 2.22, Cl113 2.23, Cl112 2.28, Cl110 2.37, Cl111 2.61", "Cl111": "Ru82 2.42, Mo109 2.61"}, "bader_charges_e": {"Ru82": 1.77, "O106": -0.8, "Mo109": 1.92, "Cl111": -0.52, "sum over the atoms from the gas": -0.33}, "moments_muB": {"cell": 11.71, "Ru82": -0.92, "O106": 0.42, "Mo109": 1.45, "Cl111": 0.01}, "work_function_eV": 6.19, "dipole_e_Å": -0.26, "other_bonds_since_the_reactants": "Ru83–Cl110 formed"}, {"state": "the path's end", "is": "a minimum", "energy_eV": -3.68, "lengths_Å": {"Mo109–Cl111": 4.56, "Mo109–O106": 3.68, "Cl111–Ru82": 2.27}, "bonded_neighbours_Å": {"Ru82": "O70 1.97, O94 1.98, O102 1.98, O99 1.99, O92 2.00, Cl111 2.27", "O106": "Ru86 1.86, Ru88 1.96", "Mo109": "O107 1.78, Cl114 2.22, Cl112 2.22, Cl110 2.46, Cl113 2.55", "Cl111": "Ru82 2.27"}, "bader_charges_e": {"Ru82": 1.81, "O106": -0.8, "Mo109": 2.1, "Cl111": -0.42, "sum over the atoms from the gas": -0.18}, "moments_muB": {"cell": 10.13, "Ru82": -1.08, "O106": 0.39, "Mo109": 1.01, "Cl111": -0.16}, "work_function_eV": 6.05, "dipole_e_Å": -0.17, "other_bonds_since_the_reactants": "Ru79–Cl113, Ru83–Cl110 and O107–Mo109 formed"}], "notes_on_the_results": {"doubts": ["At the saddle none of the step's own bonds is clearly forming or breaking: each is either well beyond a bond's length or little changed by the unstable mode, in which Cl114 moves most. So it's either a very loose saddle or that of another motion on the way, such as a group's turning. Values that rest on it are this path's, and a better path may lie lower."]}}], "rates": {"about": "Rates are by transition-state theory, from each named method's energies on r²SCAN+rVV10's structures, with a value for each temperature. The spread is the range of the methods' logarithms. rev-vdW-DF2 and optB88-vdW are close kin, so their agreement shows little. Gases are ideal, with their translation, rigid rotation, symmetry number and spin. Calculated vibrations are r²SCAN+rVV10's harmonic ones, of the whole molecule and of the surface's light atoms that it engages. A small imaginary one counts as real, and any under 50 cm⁻¹ is raised to that. Estimated vibrations come from a rule of ours, which turns a gas's rigid motions into soft vibrations and is fitted to calculated ones, so their prefactors are only typical ones. On 919 calculated states, most of them outside that fit, it misses the free energy's thermal part by 12% on average (about 13-fold in a rate at 280 °C), and by far more with bulky ligands, so it's shifted to match a like calculated state where there is one. Every site is taken to cover 0.2 nm², to match the calculated one, to ignore its neighbours and to trap each molecule that strikes it while it's empty. Desorption follows from that by detailed balance. “At once” marks a constant over kT/h, about 10¹³ s⁻¹, where this theory fails and no spread is given. A reaction's rate is how fast an unreacted site is converted for good, if that were its only reaction. A product can fall back until its by-product leaves, or until a further step uses it up, which is assumed to take a second. Only the time that a site spends unreacted is counted, so a rate can exceed that step's. The rate includes the wait for a molecule, so it can't exceed the collisions, and methods that all reach that limit may still differ on the barrier. Tunnelling, other conformers and a weakly bound molecule's free gliding are left out, so the spread isn't the whole error. These are single steps on an ideal face, and not rates of growth.", "celsius": [150, 250, 350, 450], "gas_pressure_Pa": 10, "log10_collisions_with_a_site_per_second": [4.2, 4.1, 4.1, 4.1], "the_whole_molecule": {"vibrations": "calculated", "entropy_of_adsorption_J_per_mol_K_at_250_C_and_1_bar": -189, "desorption": {"log10_prefactor_per_second_at_250_C": 17.8, "arrhenius_activation_energy_eV_at_250_C": {"r²SCAN+rVV10": 2.22, "rev-vdW-DF2": 1.97, "optB88-vdW": 2.15}, "log10_rate_constant_per_second": {"r²SCAN+rVV10": [-8.7, -3.6, -0.2, 2.3], "rev-vdW-DF2": [-5.7, -1.2, 1.9, 4.0], "optB88-vdW": [-7.8, -2.9, 0.4, 2.8], "spread": [3.0, 2.4, 2.1, 1.7]}}, "log10_share_of_sites_taken_if_it_did_not_react": {"r²SCAN+rVV10": [0.0, 0.0, 0.0, 0.0], "rev-vdW-DF2": [0.0, 0.0, 0.0, -0.3], "optB88-vdW": [0.0, 0.0, 0.0, 0.0], "spread": [0.0, 0.0, 0.0, 0.3]}}, "reactions": [{"equation": "MoCl₅ → MoCl₃* + Cl* + Cl*", "vibrations": "calculated and estimated", "over_its_transition_state_from_the_bound_molecule": {"log10_prefactor_per_second_at_250_C": 12.1, "arrhenius_activation_energy_eV_at_250_C": {"r²SCAN+rVV10": 0.1, "rev-vdW-DF2": 0.09, "optB88-vdW": 0.07}, "log10_rate_constant_per_second": {"r²SCAN+rVV10": [10.9, 11.2, 11.3, 11.4], "rev-vdW-DF2": [11.0, 11.2, 11.4, 11.5], "optB88-vdW": [11.3, 11.4, 11.5, 11.6], "spread": [0.4, 0.2, 0.2, 0.2]}}, "log10_reverse_rate_constant_per_second": {"r²SCAN+rVV10": [-25.0, -17.9, -13.1, -9.6], "rev-vdW-DF2": [-25.9, -18.6, -13.7, -10.1], "optB88-vdW": [-24.9, -17.8, -13.0, -9.5], "spread": [1.0, 0.8, 0.7, 0.6]}, "log10_chance_that_a_colliding_molecule_reacts_before_it_leaves": {"r²SCAN+rVV10": [0.0, 0.0, 0.0, 0.0], "rev-vdW-DF2": [0.0, 0.0, 0.0, 0.0], "optB88-vdW": [0.0, 0.0, 0.0, 0.0], "spread": [0.0, 0.0, 0.0, 0.0]}, "log10_rate_per_site_per_second_if_it_were_the_only_reaction": {"r²SCAN+rVV10": [4.2, 4.1, 4.1, 4.1], "rev-vdW-DF2": [4.2, 4.1, 4.1, 4.1], "optB88-vdW": [4.2, 4.1, 4.1, 4.1], "spread": [0.0, 0.0, 0.0, 0.0]}}, {"equation": "MoCl₅ → MoCl₄* + Cl*", "vibrations": "calculated", "over_its_transition_state_from_the_bound_molecule": {"log10_prefactor_per_second_at_250_C": 12.1, "log10_rate_constant_per_second": {"r²SCAN+rVV10": [10.9, 11.2, 11.3, 11.4], "rev-vdW-DF2": [11.0, 11.2, 11.4, 11.5], "optB88-vdW": [11.3, 11.4, 11.5, 11.6], "spread": [0.4, 0.2, 0.2, 0.2]}}, "log10_rate_per_site_per_second_if_it_were_the_only_reaction": {"r²SCAN+rVV10": [4.2, 4.1, 4.1, 4.1], "rev-vdW-DF2": [4.2, 4.1, 4.1, 4.1], "optB88-vdW": [4.2, 4.1, 4.1, 4.1], "spread": [0.0, 0.0, 0.0, 0.0]}}]}, "notes_on_the_results": {"doubts": ["This slab's lowest state is magnetic in r²SCAN+rVV10, and more weakly so in RPBE, which wasn't checked against a measurement."]}, "run_times": ["placing of the adsorbate's starts, by geometry alone: 3 s on 4 vCPUs (AMD EPYC).", "relaxations with a learned potential, and not DFT, 2 runs (114 atoms): 2 to 23 s each on one shared H100.", "anneals by molecular dynamics, and relaxations with a learned potential, and not DFT, 3 runs (114 atoms): 40 to 56 s each on one shared H100.", "search for poses with the learned potential PET-MAD-S 1.6.0 and D3 (114 atoms): 915 s on 16 vCPUs (AMD EPYC).", "search for poses with the learned potential PET-OMat-S 1.0.0 and D3 (114 atoms): 912 s on 16 vCPUs (AMD EPYC).", "r²SCAN+rVV10 relaxation, with the learned potential PET-MAD choosing the steps, 9 runs (108 to 114 atoms): 501 to 3,552 s each on 32 vCPUs (AMD EPYC, Intel Xeon).", "r²SCAN+rVV10 single point, with a search for lower electronic states, 11 runs (108 to 114 atoms): 332 to 2,893 s each on 32 vCPUs (AMD EPYC, Intel Xeon).", "r²SCAN+rVV10 relaxation of a molecule in the DFT code, with the learned potential PET-MAD choosing the steps (6 atoms): 104 s on 8 vCPUs (AMD EPYC).", "r²SCAN+rVV10 single point of a molecule in the DFT code, with a search for lower electronic states (6 atoms): 59 s on 8 vCPUs (AMD EPYC).", "search for the step's paths with the learned potential PET-MAD and D3(BJ) (114 atoms): 4,432 s on 16 vCPUs (AMD EPYC).", "r²SCAN+rVV10 search for saddles and their ends in the DFT code, with the learned potential PET-MAD choosing the steps, 2 runs (114 atoms): 34,091 to 52,409 s each on 32 vCPUs (AMD EPYC, Intel Xeon).", "rev-vdW-DF2 single point of a molecule in the DFT code, with a search for lower electronic states (6 atoms): 35 s on 8 vCPUs (AMD EPYC).", "optB88-vdW single point of a molecule in the DFT code, with a search for lower electronic states (6 atoms): 36 s on 8 vCPUs (AMD EPYC).", "RPBE single point of a molecule in the DFT code, with a search for lower electronic states (6 atoms): 35 s on 8 vCPUs (AMD EPYC).", "rev-vdW-DF2 single point, with a search for lower electronic states, 2 runs (108 to 114 atoms): 209 to 261 s each on 32 vCPUs (AMD EPYC).", "optB88-vdW single point, with a search for lower electronic states, 2 runs (108 to 114 atoms): 260 to 383 s each on 32 vCPUs (AMD EPYC, Intel Xeon).", "RPBE single point, with a search for lower electronic states, 2 runs (108 to 114 atoms): 201 to 375 s each on 32 vCPUs (AMD EPYC, Intel Xeon).", "rev-vdW-DF2 single points on 3 structures in the DFT code, with a search for lower electronic states (114 atoms): 2,683 s on 32 vCPUs (Intel Xeon).", "optB88-vdW single points on 3 structures in the DFT code, with a search for lower electronic states (114 atoms): 2,498 s on 32 vCPUs (Intel Xeon).", "RPBE single points on 3 structures in the DFT code, with a search for lower electronic states (114 atoms): 2,088 s on 32 vCPUs (Intel Xeon).", "rev-vdW-DF2 single points on 5 structures in the DFT code, with a search for lower electronic states (114 atoms): 2,588 s on 32 vCPUs (Intel Xeon).", "optB88-vdW single points on 5 structures in the DFT code, with a search for lower electronic states (114 atoms): 1,586 s on 32 vCPUs (AMD EPYC).", "RPBE single points on 5 structures in the DFT code, with a search for lower electronic states (114 atoms): 1,084 s on 32 vCPUs (AMD EPYC).", "r²SCAN+rVV10 force constants by finite differences in the DFT code, 5 runs (108 to 114 atoms): 1,552 to 3,685 s each on 32 vCPUs (AMD EPYC, Intel Xeon).", "r²SCAN+rVV10 force constants by finite differences in the DFT code (6 atoms): 446 s on 8 vCPUs (AMD EPYC)."]}